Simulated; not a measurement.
{"formula": "GeSbSe", "space_group": "C2/m", "property": "one free layer's structure and bands, and the energy to peel it off the crystal", "method": {"name": "r²SCAN+rVV10, with HSE06 for the gap that is marked so", "program": "dft", "known_error": "In our tests its exfoliation energies lay within the wide scatter of measurements for three crystals and 35% under the one measurement for a fourth, the gaps of 11 monolayers were on average a fifth narrower than tunnelling spectra give on a substrate (which itself narrows them), and the ionisation energies of three dichalcogenides were within 0.15 eV of the usual values on a substrate, so that with the narrow gaps their affinities came out 0.4 to 0.6 eV too large, while wide-gap BN's ionisation energy was 1.5 eV too small. Those tests were all without HSE06."}, "notes": ["X lies along the layer's a, and Y along its b.", "The layer's other figures leave out spin–orbit coupling.", "The layer was relaxed with about 14 Å of vacuum between its images, keeping its symmetry, and wasn't tested for distortions or unstable vibrations. Its cell is converged to about 0.3% by its stress, with any steps made between relaxations in fixed cells.", "The space group and the ground state are the bulk crystal's, as are the sizes of the errors in the later notes, though their warnings about the method hold for the layer too."], "caution": "Some of these results are doubtful; see the notes after them.", "structure": {"free_layer": {"layer_group_in_its_standard_setting": "p2/m11", "cell": {"a": 4.125, "b": 7.104, "gamma": 90.0}, "columns": ["element", "x", "y", "height_Å"], "atoms": [["Ge", 0.0, 0.2988, -0.58], ["Ge", 0.0, 0.7013, 0.58], ["Sb", 0.5, 0.0817, -1.289], ["Sb", 0.5, 0.9183, 1.289], ["Se", 0.0, 0.5966, -1.684], ["Se", 0.0, 0.4034, 1.684]], "relaxed_in": "r²SCAN+rVV10"}, "bulk_crystal": {"cell": {"a": 11.634, "b": 4.14, "c": 7.057, "beta": 91}, "sites": [["Ge", "4i", 0.0553, 0, 0.2965], ["Sb", "4i", 0.3859, 0, 0.9215], ["Se", "4i", 0.1418, 0, 0.6065]], "relaxed_in": "r²SCAN+rVV10", "starting_structure": "a calculated one from the Alexandria database"}}, "values": {"exfoliation_energy_meV_per_Å2": 23.0, "exfoliation_energy_meV_per_atom": 112, "layer_band_gap_eV": 0.46, "layer_gap_is_direct": false, "layer_least_direct_gap_eV": 1.01, "layer_valence_top_at": "Y", "layer_conduction_bottom_at": "S", "layer_band_gap_hse06_eV": 0.84, "layer_band_gap_with_spin_orbit_eV": 0.45, "layer_ionisation_energy_eV": 4.75, "layer_electron_affinity_eV": 4.28, "layer_magnetic_order": "none", "layer_thickness_between_outermost_nuclei_Å": 3.37, "layer_strain_when_freed_percent": {"least": -0.4, "greatest": 0.7}, "layer_spacing_in_the_crystal_Å": 5.82, "shortest_contact_between_layers_Å": 3.58}, "ground_state": {"method": "r²SCAN+rVV10", "program": "dft", "energy_above_hull_meV_per_atom": 66, "magnetic_order": "none"}, "notes_on_the_results": {"notes": ["Where the edges lie is less sure than the gap, since other valleys may come close.", "In HSE06, by the DFT code, at the same positions and without spin–orbit coupling, the layer's gap is 0.84 eV, indirect by 0.57 eV. The crystal's gap in HSE06 is 0.54 eV.", "In the DFT code's r²SCAN+rVV10, the layer's gap is 0.45 eV with spin–orbit coupling and 0.46 eV without.", "The shortest contact between the crystal's layers is Sb–Se, which may be partly a chemical bond, unlike those in the van der Waals crystals of our tests.", "The remaining notes are on the crystal's structure and ground state.", "Another structure of this formula, one built by analogy with a form of GeAsSe, in space group Pnna, lies 52 meV per atom below the crystal.", "In r²SCAN+rVV10, a gap as narrow as this crystal's is often half the real one, or less."]}, "run_times": {"this_property": ["r²SCAN+rVV10 single point, 13 runs (6 atoms): from 11 s (24 k-points) to 25 s (280 k-points) on 4 vCPUs (AMD EPYC), summing to 4.2 min.", "r²SCAN+rVV10 single point (6 atoms, 280 k-points): 10 s on 16 vCPUs (AMD EPYC).", "r²SCAN+rVV10 relaxation in a fixed cell, 4 runs (6 atoms, 40 k-points, cell with vacuum): from 9 s (6 steps) to 14 s (5 steps) on 16 vCPUs (AMD EPYC), summing to 45 s.", "r²SCAN+rVV10 single point with band energies, 4 runs (6 atoms, 40 k-points, cell with vacuum): from 9 s (bands at 42 k-points) to 14 s (bands at 103 k-points) on 16 vCPUs (AMD EPYC), summing to 46 s.", "HSE06 single point with band energies (6 atoms, 30 k-points, bands at 6 k-points): 22 s on 32 vCPUs (AMD EPYC).", "HSE06 single point with band energies (6 atoms, 96 k-points, bands at 6 k-points): 24 s on 16 vCPUs (AMD EPYC).", "r²SCAN+rVV10+SOC single point with band energies (6 atoms, 24 k-points, bands at 14 k-points): 25 s on 16 vCPUs (AMD EPYC).", "Together these used 69 vCPU-minutes."]}}